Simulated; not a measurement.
{"property": "hyperfine couplings of a paramagnetic defect, as ESR and ENDOR would see them", "host": "wurtzite AlN", "formula": "AlN", "defect": "Li on a site of Al next to an interstitial H", "symbol": "Li_Al–H_i", "charge": 0, "spin_S": "1/2", "method": "Every coupling is calculated by DFT, and not measured, in the plane-wave PAW program VASP 6.6.1 (a patched build), with the tensors as in Szász, Hornos, Marsman and Gali (Phys. Rev. B 88, 075202). Each is under its method's name: the screened hybrid HSE06; DD-PBE0, an unscreened hybrid with a share of 1/ε∞ = 0.236 of exact exchange (with ε∞ from r²SCAN in our DFT code); the meta-GGA r²SCAN; or the GGA PBEsol. With less exact exchange a trapped carrier tends to spread further. The cell has 160 sites, on r²SCAN's lattice from our DFT code, with the Γ point alone, a cutoff of 435 eV and the PAW files Al_GW, H, Li_sv_GW and N. The starting structure and the spin came from an earlier search over sites, shapes and spins, in r²SCAN and HSE06 in our DFT code. HSE06 relaxed it at that spin, aiming at forces under 0.05 eV/Å. Each method was then made self-consistent at that one structure and spin, from HSE06's orbitals. To show the one k-point's error, which is probably smaller in the hybrids, PBEsol was also run on a 2×2×2 Monkhorst–Pack mesh. The contact term includes VASP's perturbative term for the core's polarisation at N, which VASP finds with a GGA's potential in every method. It leaves out the frozen core's polarisation at Al. The calculation is scalar-relativistic, with no spin–orbit coupling, and so has no g shift and no orbital term. It has no vibrations either. Nuclear spins, moments and abundances are from EasySpin's table, after Stone (IAEA INDC(NDS)-0658 and 0650).", "lab_check": "For nuclei other than transition-metal guests' own, the method passed its check against 73 measured couplings of 45 centres: HSE06's median error in a coupling's size was 7%, with 65 within 30%. DD-PBE0's was 7%, r²SCAN's 10% and PBEsol's 19%. HSE06's median error in 16 measured quadrupole couplings' sizes was 8%, and 58 of 71 centres had the point group of their source's model. Signs weren't checked, and many of the measured values were read from abstracts or from others' tables. Another 8 measured centres have no finished calculation.", "known_error": "In tests in HSE06 on a few centres, the largest coupling of the atom with the most spin changed by up to 7% in a cell twice as large (5 centres, in SiC, AlN, Si₃N₄ and HfO₂), by up to 3% with a higher cutoff and finer grids (9 centres), and by under 1% when relaxed further (10). In the first two of those tests, weaker couplings changed by up to 11% and 6%. All of those were at the Γ point. For five more centres in smaller cells of InGaZnO₄, In₂O₃ and ZnO, three of them at a mean-value point, the higher cutoff and finer grids changed none by over 4%. In narrower gaps the spin reaches further, and the errors are larger: for Se⁺ in Si, in PBEsol, 512 sites on a mesh changed the nearest Si's coupling by about 20%, and a weaker one by over a factor of two. Each PAW file was tested on a few small radicals or free ions, against all-electron X2C in PySCF in the same functional, with the coupling's operator by our own code. Each isotope below has VASP's error in a for the worst test with s-like spin, and for the worst with pure p or d spin, whose a comes from polarisation alone, where there was such a test. Those errors are percentages of the all-electron HSE06 value, and a positive one lies on the side away from zero. With p or d spin, much of r²SCAN's and PBEsol's difference from HSE06 in a is this error in the core's treatment, so b and the atoms' spins compare the functionals more fairly. The field gradients weren't tested in that way. Quadrupole couplings of B, Zn, Ga, Ge and In may be somewhat off. Searching 61 defects again, with three times the random moves, found a lower state at 7 of their 183 stable charges (4%).", "definitions": "Couplings are for H = S·A·I, with the state's whole spin S, and include the sign of the isotope's magnetic moment. The isotropic part a is the contact term. The axial part b is half of the dipolar principal value of largest size, so an axial tensor has a + 2b along its axis and a − b across it. At g = 2, 28.0 MHz splits a line by 1 mT. Vzz is the electric field gradient's principal value of largest size, and η is |Vxx − Vyy|/|Vzz|. In the methods other than HSE06, b and Vzz are from the principal values whose axes lie nearest to HSE06's. An atom's spin is the net spin, in electrons, of all the space that is nearer to it than to any other atom, so a vacancy's is shared among its neighbours. The parts by angular momentum are those within its PAW sphere, which misses much of a diffuse orbital and can take in some of a neighbour's. Places are in Å from the defect's middle. They and the axes are in the Cartesian frame of the primitive cell below. A small v is a vacancy.", "notes": ["The quadrupole coupling of Al may be somewhat too small, through its PAW file.", "The quadrupole coupling of Li may be somewhat too large. "], "structure_in_HSE06": {"in_words": "One Li lies 0.78 Å from a 4-fold site of Al, with 1 H at 1.83 Å, 4 N at 1.88 to 2.26 Å and 3 Al at 2.50 to 2.62 Å. One H lies between the sites, with 1 N at 1.01 Å. Those two atoms are 1.83 Å apart.", "atoms_as_element_x_y_z_spin": ["Li -0.02 -0.01 -0.92 0.04", "H 0.02 0.01 0.92 0.00", "N -0.07 -0.04 1.92 0.01", "N -0.09 1.87 -0.78 0.02", "N 1.57 -1.01 -0.78 0.02", "N -1.83 -1.06 -0.83 0.75", "N -0.06 -0.04 -3.17 0.01", "Al 1.53 -0.97 2.38 0.00", "Al -0.07 1.80 2.38 0.00", "Al -1.66 -0.96 2.38 0.00", "Al -0.07 1.81 -2.63 0.00", "Al 1.53 -0.97 -2.63 0.00", "Al -1.65 -0.95 -2.75 0.00"]}, "spin_on_all_atoms_by_element": {"HSE06": {"Al": 0.0, "H": 0.0, "Li": 0.04, "N": 0.96}, "DD-PBE0": {"Al": 0.0, "H": 0.0, "Li": 0.04, "N": 0.96}, "r²SCAN": {"Al": 0.0, "H": 0.0, "Li": 0.03, "N": 0.97}, "PBEsol": {"Al": 0.02, "H": 0.0, "Li": 0.03, "N": 0.94}, "PBEsol on the mesh": {"Al": 0.02, "H": 0.0, "Li": 0.03, "N": 0.94}}, "isotopes": {"⁷Li": {"I": "3/2", "γ/2π_MHz/T": 16.548, "Q_barn": -0.04, "natural_abundance_percent": 92.41, "tests_on_radicals": {"with s-like spin": {"all_electron_a_in_HSE06_MHz": 385, "VASP's_error_percent": {"HSE06": -5, "r²SCAN": -7, "PBEsol": -4}}}}, "¹H": {"I": "1/2", "γ/2π_MHz/T": 42.577, "natural_abundance_percent": 99.9885, "tests_on_radicals": {"with s-like spin": {"all_electron_a_in_HSE06_MHz": 1440, "VASP's_error_percent": {"HSE06": 0, "r²SCAN": 1, "PBEsol": 0}}}}, "¹⁴N": {"I": "1", "γ/2π_MHz/T": 3.078, "Q_barn": 0.02044, "natural_abundance_percent": 99.632, "tests_on_radicals": {"with s-like spin": {"all_electron_a_in_HSE06_MHz": 127, "VASP's_error_percent": {"HSE06": 2, "r²SCAN": 13, "PBEsol": 5}}, "with pure p spin": {"all_electron_a_in_HSE06_MHz": 26.2, "VASP's_error_percent": {"HSE06": 6, "r²SCAN": 67, "PBEsol": 22}}, "VASP's_error_in_b_in_HSE06_percent": 3}}, "²⁷Al": {"I": "5/2", "γ/2π_MHz/T": 11.103, "Q_barn": 0.1466, "natural_abundance_percent": 100.0, "tests_on_radicals": {"with s-like spin": {"all_electron_a_in_HSE06_MHz": 640, "VASP's_error_percent": {"HSE06": -1, "r²SCAN": -5, "PBEsol": 0}}, "with pure p spin": {"all_electron_a_in_HSE06_MHz": -118, "VASP's_error_percent": {"HSE06": 4, "r²SCAN": 11, "PBEsol": -4}}, "VASP's_error_in_b_in_HSE06_percent": 0}}}, "about_the_shells": "No symmetry was imposed on the runs. The approximate point group has those of the crystal's operations that keep the nearby atoms within 0.07 Å (0.2 Å in a flexible network, if its bonds match), and the main spins and their couplings within 15%, in HSE06 or on a mesh if one was run. Spins and tensors are averaged over it, since the supercell and its k-point often have less symmetry than the defect. Where they split like nuclei by more than that, the group found is too low. A shell is the nuclei of one element that lie about as far from the defect's middle and whose principal values match within about 5% of the largest, by symmetry or by chance. Its values are their mean, and its place, neighbours and axis are those of one of them. Only the defect's own atoms, those with the most spin and the most strongly coupled are given, and none that lies nearly as close to the defect's image in the next cell. The values are for one frozen structure, whose spin can be gathered on fewer atoms than ESR finds. A real centre that hops or tunnels between like distortions shows their average, and one on another of the host's sites may differ.", "approximate_point_group": "Cs", "shells": [{"nucleus": "⁷Li", "count": 1, "role": "the defect's own", "place_Å": "-0.02 -0.01 -0.92", "from_the_nearest_atom_with_the_most_spin_Å": 2.1, "neighbours": "1 H at 1.83 Å, 4 N at 1.88 to 2.26 Å and 3 Al at 2.50 to 2.62 Å", "spin_on_each_atom": {"HSE06": 0.037, "DD-PBE0": 0.037, "r²SCAN": 0.033, "PBEsol": 0.032, "PBEsol on the mesh": 0.032}, "spin_in_its_sphere_in_HSE06": {"p": 0.005}, "isotropic_a_MHz": {"HSE06": 1.39, "DD-PBE0": 1.07, "PBEsol": -8.5, "PBEsol on the mesh": -6.77}, "axial_b_MHz": {"HSE06": 4.15, "DD-PBE0": 4.13, "r²SCAN": 3.87, "PBEsol": 3.1, "PBEsol on the mesh": 3.07}, "principal_values_in_HSE06_MHz": [9.68, -2.99, -2.53], "axis_of_b_in_HSE06": "0.86 0.50 -0.12", "quadrupole_coupling_eQVzz/h_MHz": {"HSE06": 0.44, "DD-PBE0": 0.44, "r²SCAN": 0.41, "PBEsol": 0.38, "PBEsol on the mesh": 0.38}, "η_in_HSE06": 0.78}, {"nucleus": "¹H", "count": 1, "role": "the defect's own", "place_Å": "0.02 0.01 0.92", "from_the_nearest_atom_with_the_most_spin_Å": 2.77, "neighbours": "1 N at 1.01 Å and 1 Li at 1.83 Å", "spin_on_each_atom": {"HSE06": 0.004, "DD-PBE0": 0.004, "r²SCAN": 0.003, "PBEsol": 0.004, "PBEsol on the mesh": 0.004}, "isotropic_a_MHz": {"HSE06": 0.96, "DD-PBE0": 0.96, "r²SCAN": 1.03, "PBEsol": 0.07, "PBEsol on the mesh": 0.15}, "axial_b_MHz": {"HSE06": 3.57, "DD-PBE0": 3.54, "r²SCAN": 3.06, "PBEsol": 2.33, "PBEsol on the mesh": 2.38}, "principal_values_in_HSE06_MHz": [8.09, -3.2, -2.03], "axis_of_b_in_HSE06": "0.63 0.36 0.69"}, {"nucleus": "¹⁴N", "count": 1, "role": "the one with the most spin in HSE06", "place_Å": "-1.83 -1.06 -0.83", "neighbours": "3 Al at 1.89 to 1.93 Å and 1 Li at 2.10 Å", "spin_on_each_atom": {"HSE06": 0.752, "DD-PBE0": 0.749, "r²SCAN": 0.685, "PBEsol": 0.539, "PBEsol on the mesh": 0.544}, "spin_in_its_sphere_in_HSE06": {"s": 0.017, "p": 0.495}, "isotropic_a_MHz": {"HSE06": 19.6, "DD-PBE0": 19.2, "r²SCAN": 39.3, "PBEsol": 12.1, "PBEsol on the mesh": 12.0}, "core's_part_of_a_in_HSE06_MHz": -34.7, "axial_b_MHz": {"HSE06": 35.2, "DD-PBE0": 35.1, "r²SCAN": 32.7, "PBEsol": 25.0, "PBEsol on the mesh": 25.2}, "principal_values_in_HSE06_MHz": [90.1, -15.7, -15.5], "axis_of_b_in_HSE06": "0.81 0.47 0.37", "quadrupole_coupling_eQVzz/h_MHz": {"HSE06": 5.63, "DD-PBE0": 5.61, "r²SCAN": 5.07, "PBEsol": 3.83, "PBEsol on the mesh": 3.87}, "η_in_HSE06": 0.05}, {"nucleus": "²⁷Al", "count": 2, "place_Å": "-1.61 -2.80 -0.12", "from_the_nearest_atom_with_the_most_spin_Å": 1.89, "neighbours": "4 N at 1.87 to 1.89 Å", "spin_on_each_atom": {"HSE06": -0.002, "DD-PBE0": -0.002, "r²SCAN": -0.004, "PBEsol": 0.0, "PBEsol on the mesh": 0.0}, "spin_in_its_sphere_in_HSE06": {"s": -0.003, "p": -0.005, "d": 0.004}, "isotropic_a_MHz": {"HSE06": -28.0, "DD-PBE0": -27.9, "r²SCAN": -27.0, "PBEsol": -20.5, "PBEsol on the mesh": -19.9}, "axial_b_MHz": {"HSE06": 1.05, "DD-PBE0": 1.05, "r²SCAN": 0.76, "PBEsol": 0.68, "PBEsol on the mesh": 0.67}, "principal_values_in_HSE06_MHz": [-29.6, -28.6, -25.9], "axis_of_b_in_HSE06": "-0.20 0.88 -0.43", "quadrupole_coupling_eQVzz/h_MHz": {"HSE06": 3.92, "DD-PBE0": 3.91, "r²SCAN": 3.4, "PBEsol": 2.99, "PBEsol on the mesh": 2.98}, "η_in_HSE06": 0.89}, {"nucleus": "²⁷Al", "count": 1, "place_Å": "-1.65 -0.95 -2.75", "from_the_nearest_atom_with_the_most_spin_Å": 1.93, "neighbours": "4 N at 1.87 to 1.93 Å and 1 Li at 2.62 Å", "spin_on_each_atom": {"HSE06": 0.001, "DD-PBE0": 0.001, "r²SCAN": -0.001, "PBEsol": 0.002, "PBEsol on the mesh": 0.002}, "spin_in_its_sphere_in_HSE06": {"s": -0.003, "p": -0.004, "d": 0.004}, "isotropic_a_MHz": {"HSE06": -23.2, "DD-PBE0": -23.1, "r²SCAN": -22.8, "PBEsol": -16.9, "PBEsol on the mesh": -17.0}, "axial_b_MHz": {"HSE06": 1.61, "DD-PBE0": 1.6, "r²SCAN": 1.23, "PBEsol": 0.97, "PBEsol on the mesh": 1.06}, "principal_values_in_HSE06_MHz": [-25.2, -24.5, -20.0], "axis_of_b_in_HSE06": "-0.25 -0.14 0.96", "quadrupole_coupling_eQVzz/h_MHz": {"HSE06": 7.71, "DD-PBE0": 7.7, "r²SCAN": 6.93, "PBEsol": 6.04, "PBEsol on the mesh": 6.09}, "η_in_HSE06": 0.03}, {"nucleus": "¹⁴N", "count": 2, "place_Å": "-4.73 -0.94 -0.73", "from_the_nearest_atom_with_the_most_spin_Å": 2.9, "neighbours": "4 Al at 1.88 to 1.90 Å", "spin_on_each_atom": {"HSE06": 0.043, "DD-PBE0": 0.044, "r²SCAN": 0.049, "PBEsol": 0.055, "PBEsol on the mesh": 0.051}, "spin_in_its_sphere_in_HSE06": {"s": 0.002, "p": 0.033}, "isotropic_a_MHz": {"HSE06": 2.84, "DD-PBE0": 2.76, "r²SCAN": 3.69, "PBEsol": 1.58, "PBEsol on the mesh": 1.81}, "core's_part_of_a_in_HSE06_MHz": -2.39, "axial_b_MHz": {"HSE06": 2.56, "DD-PBE0": 2.58, "r²SCAN": 2.86, "PBEsol": 2.98, "PBEsol on the mesh": 2.71}, "principal_values_in_HSE06_MHz": [7.95, 0.28, 0.27], "axis_of_b_in_HSE06": "1.00 -0.02 -0.02", "quadrupole_coupling_eQVzz/h_MHz": {"HSE06": 0.17, "DD-PBE0": 0.18, "r²SCAN": 0.2, "PBEsol": 0.22, "PBEsol on the mesh": 0.18}, "η_in_HSE06": 0.49}, {"nucleus": "¹⁴N", "count": 2, "place_Å": "1.57 -1.01 -0.78", "from_the_nearest_atom_with_the_most_spin_Å": 3.41, "neighbours": "3 Al at 1.82 to 1.85 Å and 1 Li at 1.89 Å", "spin_on_each_atom": {"HSE06": 0.024, "DD-PBE0": 0.024, "r²SCAN": 0.042, "PBEsol": 0.072, "PBEsol on the mesh": 0.068}, "spin_in_its_sphere_in_HSE06": {"s": 0.001, "p": 0.018}, "isotropic_a_MHz": {"HSE06": 1.31, "DD-PBE0": 1.28, "r²SCAN": 2.74, "PBEsol": 1.81, "PBEsol on the mesh": 1.87}, "core's_part_of_a_in_HSE06_MHz": -1.26, "axial_b_MHz": {"HSE06": 1.37, "DD-PBE0": 1.4, "r²SCAN": 2.25, "PBEsol": 3.52, "PBEsol on the mesh": 3.25}, "principal_values_in_HSE06_MHz": [4.04, -0.07, -0.03], "axis_of_b_in_HSE06": "0.97 0.09 -0.24", "quadrupole_coupling_eQVzz/h_MHz": {"HSE06": -0.58, "DD-PBE0": -0.59, "r²SCAN": -0.55, "PBEsol": -0.53, "PBEsol on the mesh": -0.5}, "η_in_HSE06": 0.21}, {"nucleus": "²⁷Al", "count": 2, "place_Å": "-3.18 -5.43 -0.14", "from_the_nearest_atom_with_the_most_spin_Å": 4.63, "neighbours": "4 N at 1.88 to 1.90 Å", "spin_on_each_atom": {"HSE06": 0.003, "DD-PBE0": 0.003, "r²SCAN": 0.004, "PBEsol": 0.004, "PBEsol on the mesh": 0.004}, "spin_in_its_sphere_in_HSE06": {"p": 0.002, "d": 0.001}, "isotropic_a_MHz": {"PBEsol": -2.24, "PBEsol on the mesh": 1.11}, "axial_b_MHz": {"HSE06": 1.21, "DD-PBE0": 1.22, "r²SCAN": 1.3, "PBEsol": 1.36, "PBEsol on the mesh": 1.2}, "principal_values_in_HSE06_MHz": [2.31, -1.31, -1.3], "axis_of_b_in_HSE06": "0.06 0.95 -0.30", "quadrupole_coupling_eQVzz/h_MHz": {"HSE06": -2.09, "DD-PBE0": -2.09, "r²SCAN": -1.99, "PBEsol": -1.85, "PBEsol on the mesh": -1.8}, "η_in_HSE06": 0.84}], "agreement_between_methods": {"about": "Each is against HSE06. The overlap is 1 − Σ|s − s′|/Σ(|s| + |s′|) over all atoms, and is 1 where their spins are the same. The counts and the mean are over the shells above that have a principal value of 5 MHz or more in HSE06, and the mean is of the changes' sizes, in the principal value whose axis lies nearest to that of HSE06's largest. DD-PBE0 has nearly HSE06's share of exact exchange in this host, so their agreement is little test.", "DD-PBE0": {"overlap_of_the_atoms'_spins": 1.0, "shells_with_the_same_sign_of_a": "6 of 6", "same_strongest_shell": true, "mean_change_in_the_largest_principal_value_percent": 1}, "r²SCAN": {"overlap_of_the_atoms'_spins": 0.92, "shells_with_the_same_sign_of_a": "5 of 5", "same_strongest_shell": true, "mean_change_in_the_largest_principal_value_percent": 11}, "PBEsol": {"overlap_of_the_atoms'_spins": 0.78, "shells_with_the_same_sign_of_a": "5 of 6", "same_strongest_shell": true, "mean_change_in_the_largest_principal_value_percent": 43}}, "host_crystal": {"space_group": "P6_3mc", "primitive_cell_Å": ["3.1071 0.0000 0.0000", "-1.5536 2.6908 0.0000", "0.0000 0.0000 4.9789"], "supercell_matrix": [[-4, 0, 0], [1, -2, 2], [2, 5, 0]], "nearest_image_Å": 12.4}, "run_times": ["a rough start in PBEsol or PBEsol+U, an HSE06 relaxation, and the couplings in HSE06 and then in the three other methods, and in PBEsol on a mesh, in VASP (161 atoms): 2,548 s on 16 vCPUs (Intel Xeon)."]}